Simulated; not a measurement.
{"formula": "Nb2SeBr3", "space_group": "C2/m", "property": "one free layer's structure and bands, and the energy to peel it off the crystal", "method": {"name": "r²SCAN+rVV10", "program": "dft", "known_error": "In our tests its exfoliation energies lay within the wide scatter of measurements for three crystals and 35% under the one measurement for a fourth, and of gapless layers only graphene has been compared, whose work function it put 0.3 eV too low."}, "notes": ["The layer is polar, so its work functions are for its lower face and then its upper one, by the heights in its structure.", "The layer's values leave out spin–orbit coupling.", "The shortest contact between the crystal's layers is Br–Br.", "The layer was relaxed with about 14 Å of vacuum between its images, keeping its symmetry, and wasn't tested for distortions or unstable vibrations. Its cell is converged to about 0.3% by its stress, with any steps made between relaxations in fixed cells.", "The space group and the ground state are the bulk crystal's, as are the sizes of the errors in the later notes, though their warnings about the method hold for the layer too."], "caution": "Some of these results are doubtful; see the notes after them.", "structure": {"free_layer": {"layer_group_in_its_standard_setting": "pm11", "cell": {"a": 3.454, "b": 6.17, "gamma": 90.0}, "columns": ["element", "x", "y", "height_Å"], "atoms": [["Nb", 0.0, 0.0476, -0.14], ["Nb", 0.5, 0.6872, 0.022], ["Se", 0.5, 0.9513, -1.934], ["Br", 0.0, 0.4521, -1.514], ["Br", 0.5, 0.2884, 1.433], ["Br", 0.0, 0.7868, 1.934]], "relaxed_in": "r²SCAN+rVV10"}, "bulk_crystal": {"cell": {"a": 27.26, "b": 3.454, "c": 6.17, "beta": 94.28}, "sites": [["Nb", "4i", 0.12, 0, 0.3361], ["Nb", "4i", 0.3742, 0, 0.023], ["Se", "4i", 0.446, 0, 0.7815], ["Br", "4i", 0.0696, 0, 0.7233], ["Br", "4i", 0.196, 0, 0.1002], ["Br", "4i", 0.3218, 0, 0.4051]], "relaxed_in": "r²SCAN+rVV10", "starting_structure": "a calculated one from the Alexandria database"}}, "values": {"exfoliation_energy_meV_per_Å2": 16.5, "exfoliation_energy_meV_per_atom": 58, "exfoliation_energy_from_a_better_stacking_meV_per_Å2": 17.1, "layer_band_gap_eV": 0.0, "layer_states_at_fermi_level_per_eV_per_atom": 0.11, "layer_work_function_eV": [5.03, 4.09], "layer_step_in_vacuum_level_eV": 0.95, "layer_magnetic_order": "none", "layer_thickness_between_outermost_nuclei_Å": 3.87, "layer_strain_when_freed_percent": 0.0, "layer_spacing_in_the_crystal_Å": 6.8, "shortest_contact_between_layers_Å": 3.71}, "ground_state": {"method": "r²SCAN+rVV10", "program": "dft", "energy_above_hull_meV_per_atom": 12, "magnetic_order": "none"}, "notes_on_the_results": {"notes": ["By an estimate from runs of rigid layers, the crystal would gain 0.6 meV/Å² by sliding its layers to another stacking."]}, "run_times": {"this_property": ["r²SCAN+rVV10 single point, 15 runs: from 18 s (6 atoms, 144 k-points, spin-polarised, cell with vacuum) to 51 s (12 atoms, 720 k-points) on 16 vCPUs, summing to 8.1 min.", "r²SCAN+rVV10 single point, 2 runs (6 atoms, 144 k-points, cell with vacuum): 12 to 15 s each on 4 vCPUs (AMD EPYC).", "r²SCAN+rVV10 relaxation in a fixed cell, 3 runs (6 atoms, 144 k-points, cell with vacuum): from 10 s (6 steps) to 17 s (5 steps) on 16 vCPUs, summing to 39 s.", "r²SCAN+rVV10 single point with band energies (6 atoms, 144 k-points, bands at 190 k-points, cell with vacuum): 27 s on 16 vCPUs (Intel Xeon).", "Together these used 2.5 vCPU-hours."]}}